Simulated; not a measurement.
{"formula": "LaCu3Pd4O12", "space_group": "Im-3", "property": "band gap", "method": {"name": "HSE06, without phonons or spin–orbit coupling", "program": "dft", "known_error": "In our tests HSE06 left no gap in two magnets that are measured to have one of about 1 eV or more."}, "notes": ["The calculation keeps the crystal's symmetry, so it could miss a gap that needs orbitals or charges to order, or atoms to pair.", "Spin–orbit coupling, which is left out, can open a gap in a partly filled 4d or 5d shell.", "The remaining notes are on the crystal's structure and ground state.", "r²SCAN binds monovalent Cu in oxides too weakly against divalent Cu and the metal, by about 0.1 eV for each Cu atom in our test against measurement. So it makes Cu₂O unstable against CuO and Cu, though the real one is stable.", "Without a U, r²SCAN can turn an insulating oxide or halide with moments into a metal.", "r²SCAN can give a metal moments that are too large, or that the real one lacks, and can choose the wrong order."], "caution": "The crystal's structure or ground state is in some doubt; see the notes after the results.", "structure": {"cell": {"a": 7.537}, "sites": [["La", "2a", 0, 0, 0], ["Cu", "6b", 0, 0.5, 0.5], ["Pd", "8c", 0.25, 0.25, 0.25], ["O", "24g", 0, 0.1683, 0.3082]], "relaxed_in": "r²SCAN", "starting_structure": "a calculated one from the Alexandria database"}, "values": {"band_gap_eV": 0.0, "sizes_of_the_largest_moments_within_atomic_spheres_μB": {"Cu": 0.71, "Pd": 0.12}}, "ground_state": {"method": "r²SCAN", "program": "dft", "energy_above_hull_meV_per_atom": 3, "band_gap_eV": 0.0, "magnetic_order": "ferromagnetic", "kind_of_order_is_decided_in_this_method": false}, "notes_on_the_results": {"notes": ["Neither spin has a gap at the Fermi level in HSE06.", "The remaining notes are on the crystal's structure and ground state.", "The magnetic order is undecided, since the lowest states are too close to rank with confidence."]}, "run_times": {"this_property": ["HSE06 single point with band energies, 2 runs (20 atoms, 4×4×4 k-mesh, bands at 2 k-points, spin-polarised): 65 to 71 s each on 16 vCPUs (AMD EPYC).", "PBEsol+U single point, 2 runs (20 atoms, 3×3×3 k-mesh, spin-polarised): 9 s each on 4 vCPUs (AMD EPYC).", "PBEsol+U search for the lowest filling of the orbitals (20 atoms, 3×3×3 k-mesh, spin-polarised, light settings): 22 s on 4 vCPUs (AMD EPYC).", "Together these used 39 vCPU-minutes."]}}